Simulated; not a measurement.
{"formula": "AgAsTeO6", "space_group": "P-31c", "property": "band gap under pressure", "method": {"name": "r²SCAN, from cells of slightly less and more volume with the shape and atoms relaxed, at 0 K", "program": "dft", "known_error": "In our tests of r²SCAN on nine mostly stiff crystals without moments, the gap's dE/d ln V was on average 1.0 eV from the measured one and its dE/dP 7 meV per GPa, though a soft crystal's error per GPa can be many times that."}, "notes": ["The slopes leave out spin–orbit coupling, which can change them.", "The remaining notes are on the crystal's structure and ground state.", "r²SCAN puts Cu's and Ag's filled d levels too high, so such a compound's gap is typically 0.8 to 1.5 eV too narrow, and can close."], "structure": {"cell": {"a": 5.023, "c": 10.606}, "sites": [["Ag", "2b", 0, 0, 0], ["As", "2c", "1/3", "2/3", 0.25], ["Te", "2d", "2/3", "1/3", 0.25], ["O", "12i", 0.0135, 0.3848, 0.1504]], "relaxed_in": "r²SCAN", "starting_structure": "a calculated one from the Alexandria database"}, "values": {"gap_slope_with_pressure_meV_per_GPa": -63.6, "gap_slope_with_log_volume_eV": 4.44, "least_direct_gap_slope_with_log_volume_eV": 4.44, "hydrostatic_bulk_modulus_GPa": 69.8}, "ground_state": {"method": "r²SCAN", "program": "dft", "energy_above_hull_meV_per_atom": 0, "band_gap_eV": 0.86, "band_gap_with_spin_orbit_eV": 0.81, "magnetic_order": "none"}, "notes_on_the_results": {"notes": ["With 2% less and more volume (steps of 0.02 in ln V), and the shape and atoms relaxed, the pressure changes by +1.48 and −1.31 GPa, which is a bulk modulus of 69.8 GPa. Each 1% of volume changes a by 0.09% and c by 0.83%.", "The r²SCAN gap changes by −86 meV when squeezed and by +92 meV when stretched, so dE/d ln V is 4.44 eV and dE/dP is −63.6 meV per GPa.", "The gap stays direct, so the least direct gap has nearly the same slope."]}, "run_times": {"this_property": ["r²SCAN relaxation in a fixed cell, 5 runs (18 atoms, 256 k-points): from 10 s (2 steps) to 18 s (4 steps) on 16 vCPUs (AMD EPYC), summing to 68 s.", "r²SCAN single point with band energies, 3 runs (18 atoms, 108 k-points, bands at 28 k-points): 16 to 19 s each on 4 vCPUs (AMD EPYC), summing to 51 s.", "Together these used 22 vCPU-minutes."]}}